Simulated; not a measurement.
{"formula": "NbSeI", "space_group": "R3m", "property": "infrared spectrum", "method": {"name": "r²SCAN+rVV10, from the harmonic vibrations at Γ and the Born charges, with those charges from Berry phases, and with the electronic permittivity in HSE06", "program": "dft", "known_error": "In our tests of r²SCAN on 200 measured infrared and Raman lines of 41 crystals, half of the frequencies were within 1.6% and nine in ten within 7%, soft ones worst, but no intensity was compared with a measurement; none of those tests was on a magnet."}, "notes": ["In our tests HSE06's electronic permittivity was 5% below the measured one in MnO, and 7 to 25% below PBEsol+U's in four oxides.", "By symmetry, the optical modes are 8A1 + 11E, seen in both Raman and infrared spectra; and 3A2, seen in neither.", "Only a few kinds of bond are examined in naming a mode's motion, so it may also stretch others.", "The lines are at their harmonic, transverse frequencies. Stability away from Γ wasn't calculated. Intensities are areas, averaged over directions and for a mole of the formula as it's written. A relative one has the largest as 100, and is null where symmetry forbids the line. Brackets give the direction of the field that is absorbed. Only the main shares of the kinetic energy are given.", "The values leave out spin–orbit coupling.", "The remaining notes are on the crystal's structure and ground state.", "Without a U, the gap in r²SCAN+rVV10 of a compound with moments on an open d shell can be several times too narrow.", "r²SCAN+rVV10 can choose the wrong magnetic order, or give one to a crystal that really has none."], "caution": "Some of these results are doubtful; see the notes after them.", "structure": {"cell": {"a": 7.74, "c": 18.4}, "sites": [["Nb", "3a", 0, 0, 0], ["Nb", "9b", 0.1348, 0.8652, 0.8785], ["Se", "3a", 0, 0, 0.7804], ["Se", "9b", 0.1548, 0.8452, 0.6165], ["I", "3a", 0, 0, 0.2848], ["I", "9b", 0.1626, 0.8374, 0.1165]], "relaxed_in": "r²SCAN+rVV10", "starting_structure": "a measured one from the Crystallography Open Database"}, "values": {"infrared_active_lines": 19, "strongest_line_cm-1": 150, "its_intensity_km_per_mol": 40.4, "total_intensity_km_per_mol": 136, "highest_polar_longitudinal_frequency_cm-1": 311, "lines": [{"frequency_cm-1": 81, "symmetry": "E (⊥ c)", "relative_intensity": 0, "raman_active": true, "kinetic_energy": "Se 41%, I 34%, Nb 25%", "motion": "turns Nb₄Se₄ groups"}, {"frequency_cm-1": 81, "symmetry": "A2", "relative_intensity": null, "raman_active": false, "kinetic_energy": "Se 40%, I 36%, Nb 24%", "motion": "turns Nb₄Se₄ groups"}, {"frequency_cm-1": 94, "symmetry": "E (⊥ c)", "relative_intensity": 2, "raman_active": true, "kinetic_energy": "I 73%, Se 20%"}, {"frequency_cm-1": 97, "symmetry": "A2", "relative_intensity": null, "raman_active": false, "kinetic_energy": "I 63%, Se 28%", "motion": "stretches Nb–I"}, {"frequency_cm-1": 98, "symmetry": "A1 (∥ c)", "relative_intensity": 3, "raman_active": true, "kinetic_energy": "I 82%"}, {"frequency_cm-1": 100, "symmetry": "E (⊥ c)", "relative_intensity": 10, "raman_active": true, "kinetic_energy": "I 74%, Se 17%"}, {"frequency_cm-1": 106, "symmetry": "E (⊥ c)", "relative_intensity": 12, "raman_active": true, "kinetic_energy": "I 68%, Se 19%", "motion": "stretches Nb–I"}, {"frequency_cm-1": 117, "symmetry": "E (⊥ c)", "relative_intensity": 3, "raman_active": true, "kinetic_energy": "I 50%, Se 26%, Nb 24%"}, {"frequency_cm-1": 122, "symmetry": "A1 (∥ c)", "relative_intensity": 14, "raman_active": true, "kinetic_energy": "I 62%, Se 19%, Nb 19%", "motion": "stretches Nb–I"}, {"frequency_cm-1": 125, "symmetry": "E (⊥ c)", "relative_intensity": 18, "raman_active": true, "kinetic_energy": "Se 43%, I 33%, Nb 24%", "motion": "bends Nb₄Se₄ groups"}, {"frequency_cm-1": 135, "symmetry": "A1 (∥ c)", "relative_intensity": 0, "raman_active": true, "kinetic_energy": "I 96%"}, {"frequency_cm-1": 150, "symmetry": "E (⊥ c)", "relative_intensity": 100, "raman_active": true, "kinetic_energy": "Se 44%, Nb 33%, I 23%", "motion": "bends Nb₄Se₄ groups"}, {"frequency_cm-1": 160, "symmetry": "A1 (∥ c)", "relative_intensity": 13, "raman_active": true, "kinetic_energy": "Se 53%, Nb 31%, I 15%", "motion": "bends Nb₄Se₄ groups"}, {"frequency_cm-1": 205, "symmetry": "E (⊥ c)", "relative_intensity": 98, "raman_active": true, "kinetic_energy": "Nb 51%, Se 49%", "motion": "stretches Nb–Se"}, {"frequency_cm-1": 211, "symmetry": "A1 (∥ c)", "relative_intensity": 28, "raman_active": true, "kinetic_energy": "Nb 57%, Se 42%", "motion": "stretches Nb–Se"}, {"frequency_cm-1": 217, "symmetry": "A1 (∥ c)", "relative_intensity": 14, "raman_active": true, "kinetic_energy": "Se 58%, Nb 42%", "motion": "bends Nb₄Se₄ groups"}, {"frequency_cm-1": 221, "symmetry": "E (⊥ c)", "relative_intensity": 7, "raman_active": true, "kinetic_energy": "Nb 64%, Se 36%", "motion": "stretches Nb–Se antisymmetrically"}, {"frequency_cm-1": 239, "symmetry": "A2", "relative_intensity": null, "raman_active": false, "kinetic_energy": "Nb 67%, Se 33%", "motion": "stretches Nb–Se antisymmetrically"}, {"frequency_cm-1": 243, "symmetry": "E (⊥ c)", "relative_intensity": 9, "raman_active": true, "kinetic_energy": "Nb 67%, Se 33%", "motion": "stretches Nb–Se antisymmetrically"}, {"frequency_cm-1": 277, "symmetry": "A1 (∥ c)", "relative_intensity": 2, "raman_active": true, "kinetic_energy": "Nb 60%, Se 40%", "motion": "stretches Nb–Se"}, {"frequency_cm-1": 293, "symmetry": "A1 (∥ c)", "relative_intensity": 2, "raman_active": true, "kinetic_energy": "Nb 50%, Se 50%", "motion": "stretches Nb–Se"}, {"frequency_cm-1": 311, "symmetry": "E (⊥ c)", "relative_intensity": 2, "raman_active": true, "kinetic_energy": "Nb 52%, Se 48%", "motion": "stretches Nb–Se"}]}, "ground_state": {"method": "r²SCAN+rVV10", "program": "dft", "energy_above_hull_meV_per_atom": 0, "magnetic_order": "ferromagnetic", "kind_of_order_is_decided_in_this_method": false}, "notes_on_the_results": {"notes": ["The second strongest line, at 205 cm⁻¹, is 98% as strong as the strongest, so a small error could make them change places.", "The Born charges, as means over directions and each element's atoms, are 1.19 for Nb, −0.29 for Se and −0.89 for I. A line's dipole needn't follow from the mean Born charges, since their principal values run from −0.72 to 3.20 for Nb, from −0.70 to −0.01 for Se and from −1.31 to −0.26 for I.", "The remaining notes are on the crystal's structure and ground state.", "The crystal's relaxation began in space group F-43m with 12 atoms in the primitive cell, and didn't keep that symmetry.", "The magnetic order is undecided, since the lowest states are too close to rank with confidence."]}, "run_times": {"this_property": ["r²SCAN+rVV10 finite-difference Γ-point phonons with their ground state (12 atoms, 4×4×4 k-mesh, spin-polarised): 5.1 min on 16 vCPUs (Intel Xeon).", "r²SCAN+rVV10 single point with Berry-phase polarisation, 19 runs (12 atoms, 5×5×5 k-mesh, spin-polarised): 17 to 72 s each on 16 vCPUs, summing to 11 min.", "HSE06 single point (12 atoms, 3×3×3 k-mesh, spin-polarised): 88 s on 16 vCPUs (Intel Xeon).", "HSE06 DFPT permittivity and Born charges with their ground state (12 atoms, 3×3×3 k-mesh, further k-points of its own for the field's response, spin-polarised): 6.4 min on 32 vCPUs (AMD EPYC).", "Together these used 8.1 vCPU-hours."]}}